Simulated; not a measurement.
{"formula": "SrNi2Ir", "space_group": "R3m", "property": "Bader charges", "method": {"name": "r²SCAN, with Bader's analysis of the density", "program": "our DFT code", "known_error": "In our tests on over 100 crystals, our DFT code's and VASP's mean charges of an element differed by 0.01 e in the median, and by about 0.3 e at most, in perchlorates, where our DFT code's match a calculation with all the electrons."}, "notes": ["Sites are numbered by element in the order of the structure's list, and are given only where an element's atoms differ by 0.05 e or more.", "A Bader charge is not an oxidation state: in a salt it's usually smaller, and in an alloy it also counts how the atoms share the space.", "Our own script averages the atoms' charges, and gives any maximum of the density on a bond between two like atoms of a non-metal or metalloid to those atoms.", "Electrons between the atoms, as in an electride, count as an atom's unless the density has a maximum there.", "The values leave out spin–orbit coupling."], "caution": "The crystal's structure or ground state is in some doubt; see the notes after the results.", "structure": {"cell": {"a": 4.167, "c": 15.787}, "sites": [["Sr", "3a", 0, 0, 0], ["Ni", "3a", 0, 0, 0.1786], ["Ni", "3a", 0, 0, 0.4933], ["Ir", "3a", 0, 0, 0.8156]], "relaxed_in": "r²SCAN", "starting_structure": "a calculated one from the Alexandria database"}, "values": {"mean_charges_e": {"Sr": 1.39, "Ni": -0.19, "Ir": -1.01}, "charges_of_unlike_sites_e": {"Ni1": -0.22, "Ni2": -0.16}, "mean_basin_volumes_Å3": {"Sr": 20.5, "Ni": 16.7, "Ir": 25.2}}, "ground_state": {"method": "r²SCAN", "program": "our DFT code", "energy_above_hull_meV_per_atom": 49, "magnetic_order": "ferromagnetic", "kind_of_order_is_decided_in_this_method": false}, "notes_on_the_results": {"notes": ["The remaining notes are on the crystal's structure and ground state.", "Another structure of this formula, one from Alexandria in space group R-3m, lies 25 meV per atom below the crystal.", "The magnetic order is undecided, since the lowest states are too close to rank with confidence. DFT often gives a metal weak moments that the real one lacks, so this one's may not be real.", "Spin–orbit coupling takes the ground state's density of states at the Fermi level from 0.70 to 0.33 per eV per atom. So large a change may come from a sharp peak, and is then unreliable."]}, "run_times": {"this_property": ["Our DFT code, r²SCAN single point with Bader charges (4 atoms, 3,456 k-points, spin-polarised): 77 s on 16 vCPUs (Intel Xeon)."]}}